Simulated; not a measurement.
{"what": "Modifying a surface, as before an etch: added HF, on bare rutile GeO₂(110)", "coverage": "6 HF molecules in the cell, which is 5.6 per nm², or 1 for each (1×1) cell of the unreconstructed face", "series": "The coverage changes, through 1, 2, 3, 4, 6 and 9 in the cell.", "method": "Plane-wave PAW DFT in our DFT code, with a smooth cutoff centred on 570 eV, a Γ-centred 2×2 mesh, a dipole correction, and Gaussian smearing of 0.02 eV, extrapolated to zero. Slabs and gases were relaxed in r²SCAN+rVV10. RPBE, rev-vdW-DF2 and HSE06 are single points on the r²SCAN+rVV10 structures and lattice, and of those only rev-vdW-DF2 has dispersion. The cell keeps the untreated lattice, so a modified layer can be strained. Energies have no zero-point, thermal or spin–orbit terms, and none is a barrier. Each slab's energy had a search for lower electronic states, spin-polarised ones included (a lighter one in HSE06). Each gas is the lowest of a few shapes, in each functional's own lowest spin, which needn't be the measured ground state.", "starting_surface": "Ge₄₈O₉₆, over 107.1 Å². The slab was cut from the bulk crystal, with 4 trilayers, of which the lowest 2 are held. Its back is bare and relaxed. Binding on this face changes with the number of layers. On the bare slab, split water is bound about 0.1 eV (7%) more weakly than with five or six.", "search": "Basin hopping with short anneals, on the learned potentials PET-MAD-XS and PET-MAD-S (1.6), which have no spin, tried 18,288 structures, with the added atoms on the surface, in its bonds and beneath it. The lowest structures at a lower coverage (repeated at other sites) and with other added elements were also tried here, first on a learned potential. The surface's own atoms could move, but none was added or lost. A structure didn't count if a molecule had come off (but for a hydride that hydrogen bonds hold), if two like added atoms had bonded, if one lay among the held atoms, or if it stood over 6 Å above the starting top. DFT calculated 16 of them and relaxed 9, with PET-MAD-S choosing the optimiser's steps. The lowest in this cell needn't be the real surface's form, nor one that it can reach.", "known_errors": "This surface's values haven't been checked against measurements. On elemental metals, r²SCAN+rVV10 overbound 14 measured adatoms by a mean 12% of their bonds (0.41 eV), and RPBE erred by 5%. Against nine measured enthalpies of reactions among main-group gases, the bare electronic energies were off by a mean 2% (0.16 eV) in r²SCAN+rVV10, 8% in RPBE, 5% in rev-vdW-DF2 and 2% in HSE06. Against four of tungsten's fluorides, which also lack spin–orbit coupling, r²SCAN+rVV10 overbound by a mean 7% (0.9 eV). Removal energies haven't been checked against measurements, and aren't etch rates. They can jump by several eV between coverages, with how well the hole heals. Of about 1,600 whose remaining atoms another calculation also reached, a fifth were over 10% lower with the rest in its lowest known form. RPBE's removal energies can be far below the others'. In one test each on Si, TiN and HfO₂, relaxing the slabs in RPBE at its own volume raised them by 1, 5 and 19% (up to 0.65 eV), which closed under a fifth of that difference. A second search, twice as hard and from another seed, ended over 0.05 eV a cell above or below the first in 3 of 78 plain overlayers, and in 33 of 76 rebuilt layers. Those 33 differed by a median 3% of the mean reaction energy (0.04 eV), and four by over 10%. On the same structures and one k-point, VASP differed from our DFT code by a mean 0.7% in both 173 reaction energies (0.01 eV) and 100 removal energies (0.03 eV).", "lowest_structure_in_r²SCAN+rVV10": "The added atoms lie on the surface, and break none of its back bonds. Still whole: 0 of the 6 HF.", "reaction_energies_eV (negative is downhill)": [{"reaction": "HF(g) → HF(surface, split or whole)", "mean_from_the_starting_surface": {"r²SCAN+rVV10": -1.68, "RPBE": -0.82, "rev-vdW-DF2": -1.37, "HSE06": -1.33}, "methods_on_its_sign": "they agree", "mean_from_4_to_6_in_the_cell": {"r²SCAN+rVV10": -1.46, "RPBE": -0.59, "rev-vdW-DF2": -1.18, "HSE06": -1.08}}], "taking_off_an_atom": {"about": "The energy to take one atom of the surface into the gas, alone or with ligands from within 5 Å. PET-MAD-S ranked up to 12 unlike atoms that have enough within that reach, mostly with only their own and the nearest others, and DFT relaxed what the easiest of those left behind. That had no further search, so each value is an upper bound on its reaction's energy in this cell. A lone atom was taken from a modified site. Bonds and moves are net changes, since a like atom can drop into the hole. Only these products were tried.", "from_this_surface": [{"leaves_as": "GeF₄(g)", "its_unpaired_electrons_in_r²SCAN+rVV10": 0, "energy_eV": {"r²SCAN+rVV10": 5.33, "RPBE": 1.94, "rev-vdW-DF2": 4.32, "HSE06": 3.98}, "methods_on_the_sign": "they agree", "bonds_cut": {"Ge–O": 6, "Ge–F": 4}, "its_ligands": "It had none of its 4 ligands, and took 4 from other atoms.", "atoms_tried": 1, "largest_move_of_the_rest_Å": 1.56}, {"leaves_as": "H₂O(g)", "its_unpaired_electrons_in_r²SCAN+rVV10": 0, "energy_eV": {"r²SCAN+rVV10": 3.68, "RPBE": 2.48, "rev-vdW-DF2": 3.3, "HSE06": 3.24}, "methods_on_the_sign": "they agree", "bonds_cut": {"Ge–O": 2, "O–H": 1}, "its_ligands": "It had 1 of its 2 ligands, and took 1 from other atoms.", "atoms_tried": 3, "largest_move_of_the_rest_Å": 0.31}]}, "the_modified_layer": {"about": "All in r²SCAN+rVV10, as means over each group. For the surface's own atoms, two numbers are the values before and after the modification. Bonds are judged by distance. A back bond joins two of the starting surface's atoms, other than H and terminal groups, and counts as broken once it's 25% longer or another atom has gone into it. ICOHP (more negative for a stronger covalent bond, and not a bond energy) and the bond order ICOBI come from our DFT code's own, still provisional projection, and compare only between bonds of the same elements. Bader's charges are left out where their basins are in doubt. Löwdin's depend on the projection, and show only trends.", "added_atoms": [{"atoms": "6 F, bonded to 1 Ge", "height_over_those_Å": 1.75, "Bader_charge_e": -0.74, "Löwdin_charge_e": -0.5, "F–Ge": {"length_Å": 1.786, "ICOHP_eV": -6.55, "ICOBI": 0.54}}, {"atoms": "6 H, bonded to 1 O", "height_over_those_Å": 0.44, "Bader_charge_e": 0.66, "Löwdin_charge_e": 0.42, "H–O": {"length_Å": 0.991, "ICOHP_eV": -9.01, "ICOBI": 0.72}}], "lowest_and_highest_added_atom_over_the_starting_top_Å": [0.42, 0.47], "mean_distance_to_the_nearest_like_added_atom_Å": {"H": 2.87, "F": 2.87}, "the_surface's_atoms": [{"atoms": "6 Ge, bonded to 1 F of the added atoms", "rise_Å": 0.18, "Bader_charge_e": [2.53, 2.63], "change_of_Löwdin_charge_e": 0.01, "back_bonds_an_atom": {"before": 5.0, "kept": 5.0}, "kept_back_bonds": {"to": "O", "length_Å": [1.852, 1.899], "ICOHP_eV": [-6.25, -5.6], "ICOBI": [0.613, 0.515]}}, {"atoms": "6 O, bonded to 1 H of the added atoms", "rise_Å": -0.02, "Bader_charge_e": [-1.23, -1.25], "change_of_Löwdin_charge_e": 0.1, "back_bonds_an_atom": {"before": 2.0, "kept": 2.0}, "kept_back_bonds": {"to": "Ge", "length_Å": [1.787, 1.921], "ICOHP_eV": [-7.64, -5.25], "ICOBI": [0.73, 0.499]}}], "broken_back_bonds_in_the_cell": 0}, "levels_eV": {"about": "The edges are the highest filled and lowest empty levels on the mesh, from the vacuum over the top face. The whole slab's are often states of its untreated back, so the upper half's take only levels with a third or more of their weight above about the starting slab's middle, and can jump by 1 eV or more as a level crosses that share. They are a thin slab's, which may be surface states, and aren't the bulk's ionisation energy or electron affinity.", "edges": {"r²SCAN+rVV10": {"before": {"whole_slab": [-8.27, -5.98], "upper_half": [-8.28, -5.98]}, "after": {"whole_slab": [-8.04, -5.62], "upper_half": [-8.35, -4.84]}}, "HSE06": {"before": {"whole_slab": [-9.12, -5.65], "upper_half": [-9.13, -5.65]}, "after": {"whole_slab": [-8.92, -5.32], "upper_half": [-9.29, -4.52]}}}, "rise_of_the_vacuum_level_over_the_held_atoms'_potential": {"r²SCAN+rVV10": -0.21, "RPBE": -0.14, "rev-vdW-DF2": -0.19, "HSE06": -0.18}}, "other_structures": {"others_that_r²SCAN+rVV10_relaxed_to_within_0.01_to_0.2_eV_a_cell": 2, "some_with_other_sites_or_bonds (which needn't be the next lowest)": [{"r²SCAN+rVV10_energy_above_this_one_eV_a_cell": 0.25, "added_atoms": "6 H bonded to 1 O; 5 F bonded to 1 Ge; 1 F bonded to 2 Ge. Broken bonds of the surface's own: 2. New ones: 1."}]}, "structure": {"about": "Relaxed in r²SCAN+rVV10, in Cartesian Å, and without its 102 deepest atoms.", "cell": [[10.619, 0.0, 0.0], [3.333, 10.083, 0.0], [0.0, 0.0, 31.0]], "added": ["F 4.91 7.89 14.40", "F 7.24 9.57 14.40", "F 2.59 6.21 14.40", "F 8.56 2.85 14.40", "F 10.88 4.53 14.40", "F 6.23 1.17 14.40", "H 12.17 7.65 14.35", "H 9.84 5.97 14.35", "H 7.52 4.29 14.35", "H 2.87 0.93 14.35", "H 5.19 2.61 14.35", "H 3.87 9.33 14.35"], "others": ["O 3.35 10.05 13.91", "O 2.35 1.65 13.91", "O 4.67 3.33 13.91", "O 7.00 5.01 13.91", "O 9.32 6.69 13.91", "O 11.65 8.37 13.91", "O 10.64 2.42 12.76", "O 2.34 4.10 12.76", "O 4.67 5.78 12.76", "O 6.99 7.46 12.76", "O 9.32 9.14 12.76", "O 8.31 0.74 12.76", "Ge 8.75 2.58 12.64", "Ge 11.08 4.26 12.64", "Ge 2.78 5.94 12.64", "Ge 5.11 7.62 12.64", "Ge 7.43 9.30 12.64", "Ge 6.42 0.90 12.64", "Ge 1.12 0.89 12.64", "Ge 12.75 9.29 12.64", "Ge 3.45 2.57 12.64", "Ge 5.77 4.25 12.64", "Ge 8.10 5.93 12.64", "Ge 10.42 7.61 12.64", "O 3.23 7.77 12.48", "O 5.56 9.45 12.48", "O 6.87 2.73 12.48", "O 9.20 4.41 12.48", "O 11.52 6.09 12.48", "O 4.55 1.05 12.48", "O 10.53 0.12 11.45", "O 2.24 1.80 11.45", "O 6.89 5.16 11.45", "O 9.22 6.84 11.45", "O 11.54 8.52 11.45", "O 4.56 3.48 11.45", "O 8.81 2.49 10.72", "O 11.14 4.17 10.72", "O 2.85 5.85 10.72", "O 5.17 7.54 10.72", "O 7.50 9.22 10.72", "O 6.49 0.81 10.72"]}, "beyond_DFT": {"method": "The RPA is exact exchange and the random-phase approximation's correlation on PBEsol's orbitals, in our DFT code, as single points without spin on the r²SCAN+rVV10 structures, and rSE adds renormalised single excitations. The slabs have one shifted k-point, or 2×2 where that needed a large correction, and 10 Å or more of vacuum, and the response a cutoff of 200 eV, with our DFT code's own corrections for the mesh and that cutoff. A 2×2 mesh moved three such energies by at most 2%, and six with large corrections by 1 to 22% (about 0.02 eV at most). 400 eV moved three on Si(100) by about 1%. These values haven't been checked against measurements.", "k_mesh": "1×1", "reaction": "HF(g) → HF(surface, split or whole)", "mean_from_the_starting_surface_eV": {"RPA": -1.42, "RPA+rSE": -1.53}}, "second_code": {"method": "r²SCAN+rVV10 single points on the same structures, in our DFT code and in VASP (600 eV), in eV. Both use one k-point, so they compare the codes and aren't converged values.", "HF(g) → HF(surface, split or whole)": {"our DFT code": -1.69, "VASP": -1.71}, "taking off GeF₄(g)": {"our DFT code": 5.34, "VASP": 5.54}}, "run_times": ["r²SCAN+rVV10 relaxation of the starting surface in our DFT code, with other functionals' single points (144 atoms): 1,311 s on 16 vCPUs (Intel Xeon).", "r²SCAN+rVV10 relaxations of a gas in our DFT code, with other functionals' single points, 3 runs (2 to 5 atoms): 71 to 1,851 s each on 8 vCPUs (AMD EPYC).", "relaxations with the treatment undone, on the learned potential PET-MAD-S (1.6): 44 s on 16 vCPUs (Intel Xeon 6975P-C).", "HSE06 single points in our DFT code, from r²SCAN+rVV10's states, 2 runs (144 to 156 atoms): 51 to 117 s each on one H100.", "basin hopping on the learned potentials PET-MAD-XS and PET-MAD-S (1.6), 2 runs (156 atoms): 5,578 to 7,238 s each on 16 vCPUs (AMD EPYC).", "r²SCAN+rVV10 relaxations of a coverage's candidates in our DFT code, with other functionals' single points (156 atoms): 1,856 s on 16 vCPUs (AMD EPYC).", "relaxations with a learned potential, and not DFT, 2 runs (156 atoms): 2 s each on one shared H100.", "r²SCAN+rVV10 relaxations of the surfaces that products leave behind, in our DFT code, with other functionals' single points (151 atoms): 2,850 s on 16 vCPUs (Intel Xeon Platinum 8488C).", "single point with r²SCAN+rVV10 in our DFT code, 3 runs (144 to 156 atoms): 70 to 117 s each on 16 vCPUs (AMD EPYC, AMD EPYC 9755, Intel Xeon 6975P-C).", "the RPA on PBEsol's orbitals, in our DFT code, 2 runs (144 to 156 atoms): 55 to 61 s each on one H100.", "the RPA on PBEsol's orbitals, in our DFT code (2 atoms): 10 s on one H200."]}